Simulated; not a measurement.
{"formula": "C8H9NO", "space_group": "P-1", "property": "band gap", "method": {"name": "HSE06, without phonons or spin–orbit coupling, but for the values that name the coupling", "program": "dft", "known_error": "In our tests on crystals of molecules or rare-gas atoms, HSE06's gap was 2 to 4.6 eV narrower than our G₀W₀'s and 3.8 narrower than one measured band gap, though 0.3 above one edge of absorption."}, "notes": ["Coordinates of k are in the reciprocal axes of the conventional cell."], "values": {"band_gap_eV": 4.39, "gap_type": "indirect", "valence_top_at": "zone-boundary point k = (0, 0, 0.5)", "conduction_bottom_at": "zone-boundary point k = (0.5, 0, 0)", "least_direct_gap_eV": 4.43, "least_direct_gap_at": "zone-boundary point k = (0.5, 0, 0)", "band_gap_with_spin_orbit_eV": 4.39}, "structure": {"cell": {"a": 6.615, "b": 6.785, "c": 7.647, "alpha": 94.41, "beta": 103.36, "gamma": 92.77}, "sites": [["C", "2i", 0.017, 0.4925, 0.2832], ["C", "2i", 0.0471, 0.6625, 0.1999], ["C", "2i", 0.175, 0.3624, 0.3214], ["C", "2i", 0.2341, 0.7069, 0.1524], ["C", "2i", 0.271, 0.8915, 0.0654], ["C", "2i", 0.2938, 0.1044, 0.5163], ["C", "2i", 0.3613, 0.4012, 0.2697], ["C", "2i", 0.3887, 0.5725, 0.1875], ["H", "2i", -0.0092, 0.1472, 0.4103], ["H", "2i", 0.0765, 0.2362, 0.827], ["H", "2i", 0.1278, 0.5391, 0.6771], ["H", "2i", 0.1586, 0.9996, 0.0814], ["H", "2i", 0.2597, 0.86, 0.9207], ["H", "2i", 0.4267, 0.9606, 0.1253], ["H", "2i", 0.4514, 0.1683, 0.5251], ["H", "2i", 0.4833, 0.2984, 0.2928], ["H", "2i", 0.4657, 0.3974, 0.8514], ["O", "2i", 0.2635, 0.9594, 0.5983], ["N", "2i", 0.1419, 0.1959, 0.4127]], "relaxed_in": "r²SCAN+rVV10", "starting_structure": "a measured one from the Crystallography Open Database"}, "ground_state": {"method": "r²SCAN+rVV10", "program": "dft", "energy_above_hull_meV_per_atom": 142, "band_gap_eV": 3.58, "magnetic_order": "none"}, "notes_on_the_results": {"notes": ["Spin–orbit coupling doesn't change the gap in r²SCAN on this structure, and so is taken not to change HSE06's.", "The remaining notes are on the crystal's structure and ground state.", "Its volume ends 6% smaller than in the measured structure from which it began. The calculation leaves out thermal and zero-point expansion."]}, "run_times": {"this_property": ["HSE06 single point with band energies (38 atoms, 18 k-points, bands at 7 k-points): 10 s on 16 vCPUs (AMD EPYC).", "r²SCAN single point, 2 runs (38 atoms): 5 s (36 k-points) and 7 s (120 k-points) on 16 vCPUs.", "r²SCAN single point with band energies, 3 runs (38 atoms, 36 k-points): from 6 s (bands at 15 k-points) to 20 s (bands at 141 k-points) on 16 vCPUs (Intel Xeon), summing to 33 s.", "r²SCAN+SOC single point with band energies (38 atoms, 36 k-points, with a search for the band edges over many further k-points): 16 s on 16 vCPUs (AMD EPYC).", "Together these used 19 vCPU-minutes.", "Of these, the runs added for a study of the band edges with spin–orbit coupling (methods run: r²SCAN, r²SCAN+SOC) used 16 vCPU-minutes.", "A calculation may also rest on runs that weren't added for it."]}}